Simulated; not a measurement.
{"material": "amorphous SiO₂/largely crystalline HfO₂ with an oxide layer of 75% B and 25% Ga", "family": "dipole layers between amorphous silica and largely crystalline hafnia", "design": {"dopant": "B", "codopant": "Ga", "share": 25}, "added_cations_1e14_per_cm2": {"B": 5.44, "Ga": 1.81}, "method": "Learned potentials made this structure. NEP89 quenched the two films, and PET-MAD relaxed them, and then, with every mass set to 25 u, melted the middle of the stack at 5000 K, held it at 3200 K for 4.5 ps, cooled it to 1400 K in 9 ps and then to 100 K, and relaxed it. r²SCAN at 500 eV (PAW, Γ point, dipole correction) then relaxed it for up to 12 steps, towards 0.12 eV/Å. Atoms tagged 0 stayed where the potentials put them, and those tagged 2 moved as one body. The undoped stacks' and crystalline oxides' values were calculated beforehand in the DFT code, with the same PAW files. A threshold shift is the vacuum step of a blank, which is the same stack with a layer of HfO₂, less this stack's.", "check_against_measurements": "This method missed its check: for six elements, differences between mean shifts were 0.32 V off, where 0.25 was allowed and predicting no change gives 0.44. That supports a large change's direction, and not its size. The other quantities are unchecked. No measured shift was compared for B. No measured shift was compared for Ga.", "limits": "There is no silicon channel, gate metal or fixed charge, and the layer was put at the interface by hand. The potentials have no explicit long-range electrostatics. PET-MAD's energies favour large dipoles more than r²SCAN's do, so it probably exaggerates differences between layers. The slab's free faces can set its gap. The melt's height is fixed by an assumed volume for each oxide, which the added thickness mostly repeats.", "note": "This is one small glass. Its step scatters from glass to glass by 0.6 to 1.2 V, depending on the layer, so only the mean of many is a prediction. A state's shares are as the DFT code divides it among the atoms, and another division would give other shares.", "zero_of_the_shifts": "The blank only adds HfO₂ to HfO₂, which should shift nothing, yet its vacuum step lies 0.26 ± 0.05 V from that of the stack with no layer, for an unknown cause. So the zero of these shifts is unsure by about that much, and those from the blank were mostly more negative than the measured ones.", "threshold_shift_of_all_cells_V": {"mean": 0.026, "standard_error": 0.08, "cells": 128, "mean_from_the_stack_with_no_layer": 0.29}, "r2SCAN": {"vacuum_step_hafnia_less_silica_eV": -1.393, "slab_gap_eV": 4.194, "highest_filled_state_shares": {"O": 0.95, "Si": 0.0, "Hf": 0.05, "B": 0.0, "Ga": 0.0}, "lowest_empty_state_shares": {"O": 0.5, "Si": 0.01, "Hf": 0.06, "B": 0.03, "Ga": 0.39}, "threshold_shift_V": 0.164, "largest_force_left_eV_per_angstrom": 0.069, "dopants": {"B": {"effective_coordination_number": 2.95, "oxygen_bond_angstrom": 1.371, "share_of_its_oxygens_on_Si": 0.06, "share_of_its_oxygens_on_Hf": 0.71}, "Ga": {"effective_coordination_number": 4.23, "oxygen_bond_angstrom": 1.895, "share_of_its_oxygens_on_Si": 0.11, "share_of_its_oxygens_on_Hf": 0.67}}, "Si_O_Si_bridges": 47, "oxygens_on_one_Si": 2, "O_O_bonds": 0}, "structure_from_the_learned_potentials": {"cell_angstrom": [10.5, 10.5, 29.0], "elements": "O Si O O Si Si O O O O O Si O Si O Si O O Si O O O O Si Si O Si O Si O Si O O O Si Si O O Si O O O Si O Si O Si Si Si O O O Si Si O O O Si O O O O O O O Si O O O O O O O O O Hf Hf O O O O O O O O Hf O O O O O O O Hf O O O O O O Hf Hf O O O O Hf O Hf Hf O O O Hf Hf O O O O Hf O O O Hf O Hf O O O Hf Hf Hf O Hf O Hf O Hf Hf Hf Hf O O Hf B O B Ga O O O O O B O Ga O B O B B O O O", "tags": "10000011001001100010110110111100101010111001000100110000111000100000101021221112222212211222121221111221111112211112122111212222222222111122111111111111111111111111", "positions_angstrom": [[8.502, 9.302, 9.792], [5.124, 1.172, 6.392], [5.323, 3.706, 8.73], [8.865, 1.651, 6.095], [7.66, 2.62, 6.614], [10.136, 1.412, 7.065], [7.834, 1.326, 12.525], [3.757, 0.477, 10.486], [8.237, 4.099, 6.362], [4.528, 6.225, 8.736], [0.603, 8.867, 13.137], [8.641, 9.618, 8.222], [7.549, 8.554, 5.37], [3.645, 1.051, 11.999], [3.152, 2.583, 11.924], [0.167, 6.698, 8.756], [8.772, 8.165, 7.52], [3.753, 8.69, 9.197], [2.846, 9.972, 9.602], [9.89, 0.076, 7.944], [9.343, 4.578, 10.231], [5.143, 0.941, 12.636], [0.75, 8.021, 7.96], [9.285, 6.022, 11.071], [1.148, 10.018, 12.134], [2.434, 0.303, 8.256], [7.416, 8.475, 10.683], [8.038, 7.073, 11.258], [2.262, 3.688, 11.15], [3.263, 4.454, 10.139], [5.025, 7.752, 8.781], [9.002, 6.321, 5.552], [6.272, 1.626, 10.398], [10.246, 2.674, 8.094], [9.326, 1.714, 12.007], [6.013, 2.256, 8.927], [10.437, 0.567, 12.052], [3.163, 4.462, 7.333], [10.051, 3.163, 9.672], [1.526, 4.521, 12.355], [6.793, 9.633, 11.632], [3.552, 1.296, 6.012], [1.809, 5.321, 7.031], [9.963, 7.617, 14.768], [9.44, 5.14, 6.58], [1.423, 5.681, 8.584], [2.34, 0.419, 6.646], [0.086, 4.417, 13.125], [8.935, 7.883, 5.912], [7.305, 10.165, 7.498], [1.599, 9.565, 10.606], [9.888, 2.976, 12.858], [4.047, 4.688, 8.725], [1.264, 8.144, 6.411], [5.156, 1.198, 8.03], [0.493, 4.634, 6.31], [6.198, 7.922, 9.818], [6.516, 0.742, 11.765], [9.16, 2.056, 10.43], [9.471, 5.82, 8.058], [0.996, 1.225, 6.24], [10.416, 8.448, 5.507], [9.646, 5.616, 12.582], [2.024, 6.709, 6.164], [6.22, 2.295, 5.902], [6.49, 9.203, 6.449], [7.465, 2.416, 8.218], [5.609, 8.139, 7.305], [10.362, 6.969, 10.295], [2.268, 9.375, 6.124], [1.067, 3.078, 10.246], [5.518, 10.246, 5.715], [4.451, 5.054, 23.58], [2.584, 6.558, 18.604], [6.935, 10.303, 21.812], [8.41, 3.304, 23.199], [9.677, 6.833, 19.495], [3.292, 8.949, 19.129], [4.209, 2.674, 15.356], [1.686, 3.3, 21.813], [4.453, 8.552, 23.576], [6.932, 3.304, 21.816], [9.658, 3.312, 21.612], [4.454, 1.553, 23.576], [2.504, 0.19, 12.774], [5.82, 5.054, 22.106], [4.411, 10.305, 21.619], [2.701, 4.45, 15.86], [10.434, 4.522, 17.297], [1.686, 6.8, 21.815], [2.011, 1.548, 23.626], [9.705, 1.556, 23.565], [2.273, 8.654, 16.212], [0.572, 5.051, 22.098], [6.927, 1.207, 16.113], [7.265, 8.555, 23.627], [2.01, 5.048, 23.628], [0.457, 1.522, 19.973], [0.9, 10.362, 17.929], [5.624, 1.62, 20.001], [4.92, 1.094, 16.206], [0.575, 8.549, 22.096], [4.407, 6.806, 21.621], [5.145, 5.091, 19.868], [5.556, 6.937, 17.887], [0.878, 2.173, 17.135], [7.364, 1.597, 18.297], [2.03, 0.524, 15.927], [1.693, 8.273, 18.056], [0.576, 1.55, 22.095], [7.266, 1.552, 23.626], [5.653, 8.501, 20.0], [8.07, 6.281, 18.348], [7.031, 8.306, 18.414], [4.494, 3.239, 19.393], [2.011, 8.552, 23.627], [0.483, 8.505, 19.87], [6.934, 6.803, 21.817], [1.688, 10.301, 21.81], [9.367, 6.409, 16.134], [7.278, 6.58, 15.522], [4.082, 1.275, 18.05], [9.704, 5.056, 23.572], [0.638, 3.302, 19.124], [9.706, 8.552, 23.567], [8.411, 6.802, 23.2], [4.406, 3.309, 21.621], [9.658, 6.804, 21.611], [7.264, 5.053, 23.63], [3.156, 3.299, 23.205], [8.412, 10.302, 23.197], [5.823, 1.553, 22.105], [9.661, 10.304, 21.611], [3.158, 10.3, 23.203], [8.514, 8.604, 19.628], [6.424, 5.228, 17.084], [2.582, 3.482, 19.041], [4.244, 6.913, 19.482], [3.158, 6.799, 23.205], [5.824, 8.554, 22.104], [4.647, 10.343, 19.44], [8.276, 4.455, 16.404], [0.22, 5.111, 19.954], [9.757, 10.388, 19.407], [9.148, 3.943, 17.308], [8.939, 3.036, 18.268], [7.308, 7.967, 15.572], [1.123, 3.693, 16.009], [8.18, 8.318, 16.677], [8.772, 0.246, 17.579], [6.154, 10.151, 18.092], [4.079, 10.006, 15.459], [8.23, 1.057, 19.894], [1.247, 0.818, 17.005], [4.993, 4.848, 15.871], [8.161, 10.251, 15.786], [6.064, 3.376, 17.987], [2.778, 9.835, 15.807], [10.486, 7.19, 17.627], [10.202, 8.868, 14.211], [3.953, 3.979, 15.669], [9.612, 10.005, 14.674], [6.876, 9.024, 14.922], [0.124, 4.632, 14.743]]}, "structure_after_r2SCAN": {"cell_angstrom": [10.5, 10.5, 29.0], "elements": "O Si O O Si Si O O O O O Si O Si O Si O O Si O O O O Si Si O Si O Si O Si O O O Si Si O O Si O O O Si O Si O Si Si Si O O O Si Si O O O Si O O O O O O O Si O O O O O O O O O Hf Hf O O O O O O O O Hf O O O O O O O Hf O O O O O O Hf Hf O O O O Hf O Hf Hf O O O Hf Hf O O O O Hf O O O Hf O Hf O O O Hf Hf Hf O Hf O Hf O Hf Hf Hf Hf O O Hf B O B Ga O O O O O B O Ga O B O B B O O O", "tags": "10000011001001100010110110111100101010111001000100110000111000100000101021221112222212211222121221111221111112211112122111212222222222111122111111111111111111111111", "positions_angstrom": [[8.512, 9.269, 9.787], [5.124, 1.172, 6.392], [5.323, 3.706, 8.73], [8.865, 1.651, 6.095], [7.66, 2.62, 6.614], [10.136, 1.412, 7.065], [7.895, 1.285, 12.513], [3.809, 0.487, 10.464], [8.237, 4.099, 6.362], [4.528, 6.225, 8.736], [0.875, 8.672, 12.989], [8.641, 9.618, 8.222], [7.549, 8.554, 5.37], [3.711, 1.044, 11.982], [3.221, 2.578, 11.923], [0.167, 6.698, 8.756], [8.772, 8.165, 7.52], [3.753, 8.69, 9.197], [2.884, 9.99, 9.584], [9.89, 0.076, 7.944], [9.4, 4.522, 10.236], [5.205, 0.92, 12.627], [0.75, 8.021, 7.96], [9.313, 5.969, 11.08], [1.242, 9.964, 12.099], [2.434, 0.303, 8.256], [7.434, 8.433, 10.681], [8.061, 7.021, 11.247], [2.314, 3.644, 11.117], [3.283, 4.449, 10.129], [5.025, 7.752, 8.781], [9.002, 6.321, 5.552], [6.31, 1.621, 10.392], [10.246, 2.674, 8.094], [9.402, 1.629, 12.009], [6.013, 2.256, 8.927], [10.459, 0.437, 12.118], [3.163, 4.462, 7.333], [10.106, 3.113, 9.68], [1.57, 4.52, 12.266], [6.818, 9.609, 11.618], [3.552, 1.296, 6.012], [1.809, 5.321, 7.031], [10.402, 7.374, 14.677], [9.44, 5.14, 6.58], [1.423, 5.681, 8.584], [2.34, 0.419, 6.646], [0.176, 4.349, 13.074], [8.935, 7.883, 5.912], [7.305, 10.165, 7.498], [1.631, 9.593, 10.553], [9.999, 2.891, 12.848], [4.047, 4.688, 8.725], [1.264, 8.144, 6.411], [5.156, 1.198, 8.03], [0.493, 4.634, 6.31], [6.204, 7.897, 9.821], [6.571, 0.718, 11.745], [9.251, 1.974, 10.434], [9.471, 5.82, 8.058], [0.996, 1.225, 6.24], [10.416, 8.448, 5.507], [9.671, 5.524, 12.591], [2.024, 6.709, 6.164], [6.22, 2.295, 5.902], [6.49, 9.203, 6.449], [7.465, 2.416, 8.218], [5.609, 8.139, 7.305], [10.382, 6.929, 10.307], [2.268, 9.375, 6.124], [1.134, 2.991, 10.224], [5.518, 10.246, 5.715], [4.976, 4.753, 23.421], [3.102, 6.264, 18.402], [7.461, 10.002, 21.654], [8.936, 3.002, 23.041], [10.226, 6.539, 19.336], [3.816, 8.65, 18.944], [4.666, 2.419, 15.174], [2.211, 2.999, 21.655], [4.978, 8.251, 23.418], [7.458, 3.003, 21.658], [10.183, 3.011, 21.453], [4.979, 1.252, 23.418], [2.568, 0.184, 12.746], [6.346, 4.753, 21.948], [4.936, 10.004, 21.461], [3.088, 4.174, 15.496], [10.91, 4.232, 17.178], [2.211, 6.499, 21.657], [2.536, 1.247, 23.468], [10.231, 1.254, 23.407], [2.762, 8.371, 16.022], [1.097, 4.75, 21.94], [7.368, 0.905, 15.986], [7.79, 8.254, 23.469], [2.536, 4.747, 23.47], [0.99, 1.225, 19.809], [1.41, 10.09, 17.743], [6.139, 1.321, 19.84], [5.363, 0.824, 16.001], [1.1, 8.248, 21.938], [4.932, 6.504, 21.463], [5.643, 4.793, 19.718], [6.065, 6.621, 17.754], [1.358, 1.897, 16.927], [7.848, 1.303, 18.171], [2.612, 0.262, 15.788], [2.21, 7.99, 17.872], [1.101, 1.248, 21.937], [7.791, 1.251, 23.468], [6.158, 8.186, 19.856], [8.615, 5.993, 18.186], [7.551, 7.978, 18.302], [5.009, 2.943, 19.235], [2.536, 8.25, 23.469], [1.03, 8.203, 19.705], [7.46, 6.502, 21.659], [2.213, 10.0, 21.652], [9.841, 6.116, 16.013], [7.753, 6.286, 15.363], [4.627, 0.966, 17.875], [10.229, 4.755, 23.414], [1.153, 3.003, 18.96], [10.231, 8.251, 23.409], [8.937, 6.5, 23.042], [4.931, 3.008, 21.463], [10.184, 6.503, 21.453], [7.789, 4.752, 23.471], [3.682, 2.998, 23.047], [8.937, 10.001, 23.039], [6.348, 1.252, 21.947], [10.187, 10.003, 21.453], [3.683, 9.998, 23.044], [9.056, 8.3, 19.482], [6.872, 4.939, 16.886], [3.102, 3.167, 18.86], [4.741, 6.612, 19.324], [3.683, 6.498, 23.047], [6.349, 8.253, 21.946], [5.174, 10.033, 19.273], [8.736, 4.153, 16.298], [0.765, 4.814, 19.798], [10.264, 10.109, 19.243], [9.615, 3.652, 17.198], [9.43, 2.738, 18.149], [7.782, 7.679, 15.387], [1.522, 3.454, 15.817], [8.589, 8.052, 16.534], [9.268, -0.025, 17.446], [6.698, 9.822, 17.981], [4.605, 9.682, 15.263], [8.745, 0.769, 19.755], [1.763, 0.545, 16.823], [5.383, 4.596, 15.733], [8.604, 9.963, 15.688], [6.558, 3.102, 17.828], [3.305, 9.538, 15.631], [11.002, 6.912, 17.459], [10.607, 8.631, 14.145], [4.368, 3.721, 15.445], [10.115, 9.776, 14.686], [7.417, 8.724, 14.68], [0.406, 4.514, 14.685]]}, "run_times": ["melt and quench of 2 cells with the learned potential PET-MAD, 64 runs (164 atoms): 2,203 to 5,410 s each on 4 vCPUs (AMD EPYC, Intel Xeon).", "r²SCAN relaxation, 128 runs (164 atoms): 99 to 746 s each on 16 vCPUs (AMD EPYC, Intel Xeon).", "HSE06 single point, 4 runs (164 atoms): 382 to 985 s each on 16 vCPUs (AMD EPYC, Intel Xeon)."]}